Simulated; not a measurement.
{"formula": "CaDyCuSe3", "space_group": "Cmcm", "property": "band gap", "method": {"name": "HSE06, without phonons or spin–orbit coupling", "program": "our DFT code", "known_error": "In our tests on 80 compounds of Cu or Ag, HSE06 missed the measured gap by 0.35 eV on average, and was usually too narrow."}, "notes": ["HSE06's band edges were sought on its k-mesh, at points where the ground state's bands lie at or near their edges, and where its own levels pointed to a narrower gap. So a place that symmetry doesn't fix is usually taken from those bands, and is only rough.", "Real 4f levels can lie within the gap, and absorb light below it.", "Coordinates of k are in the reciprocal axes of the conventional cell.", "The remaining notes are on the crystal's structure and ground state.", "Dy is calculated as trivalent, with its 4f electrons held in the core, so their moment and levels are left out. Its PAW file is pslibrary's, regenerated with an added f projector that was set by agreement with VASP."], "values": {"band_gap_eV": 1.79, "gap_type": "indirect", "valence_top_at": "Γ", "conduction_bottom_at": "zone-boundary point k = (0, 1, 0)", "least_direct_gap_eV": 2.09, "least_direct_gap_at": "near k = (0, 0.67, 0)"}, "structure": {"cell": {"a": 3.988, "b": 13.174, "c": 10.594}, "sites": [["Ca", "4c", 0, 0.2433, 0.25], ["Dy", "4a", 0, 0, 0], ["Cu", "4c", 0, 0.5244, 0.25], ["Se", "4c", 0, 0.9126, 0.25], ["Se", "8f", 0, 0.3581, 0.573]], "relaxed_in": "r²SCAN", "starting_structure": "a calculated one from the Alexandria database"}, "ground_state": {"method": "r²SCAN", "program": "our DFT code", "energy_above_hull_meV_per_atom": 0, "band_gap_eV": 1.29, "magnetic_order_without_4f_moments": "none"}, "run_times": {"this_property": ["Our DFT code, HSE06 single point with band energies (12 atoms, 81 k-points, bands at 4 k-points): 4.5 min on 16 vCPUs (Intel Xeon)."]}}